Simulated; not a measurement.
{"formula": "NaLi3SiO4", "space_group": "I4_1/a", "property": "point defect", "of": {"defect": "Li on Si's site"}, "method": {"name": "HSE06 supercell at one k-point, with the atoms held where r²SCAN left them after a search in PBEsol, and corrected for its size", "program": "VASP 6.6.1, with our DFT code for the band gap and the permittivities, and pydefect 0.10.1 for the correction", "known_error": "This sort of defect wasn't checked systematically, but donors' levels deeper than 0.1 eV were 0.3 eV from measured ones on average, and anion vacancies' 0.5 eV; it binds localised holes less deeply than our study in r²SCAN, by up to 2 eV in the widest gaps."}, "notes": ["Charges from +3 to −3 were calculated, in a supercell of 72 atoms whose images lie 9.9 Å apart. There, at one mean-value k-point, away from Γ, VASP relaxed 26 defect structures with PBEsol, and then, with r²SCAN, the best at each charge that the defect held. A relaxation stops, often at its first step in the second functional, once it is predicted to gain under 4 meV more in the first or 8 meV in the second, and that gain is counted. One that runs out of steps may have up to 50 meV left. The size correction (after Kumagai and Oba) uses a static permittivity of 7.4 to 8.1 by axis.", "VASP then ran HSE06 on six of the defect's structures and on the perfect cell, with the atoms held. Those are the states that were stable in r²SCAN or might become so, and the hybrid hasn't tested any other charge. The valence-band top is the perfect cell's highest level, moved by r²SCAN's step from its k-point to the true top, and the gap of 6.5 eV is HSE06's by our DFT code.", "This Li has no valence electron left to give once the defect's charge is −3, so at −1 and +1 the further holes are on the host's atoms. Only the nearest neighbours are listed, so longer bonds may be left out.", "The remaining notes are on the crystal's structure and ground state.", "The gap in r²SCAN is typically 20 to 30% too narrow, by our tests."], "caution": "Some of these results are doubtful; see the notes after them.", "values": {"host_band_gap_eV": 6.47, "stable_charges": [2, 1, 0, -1, -3], "further_charges_may_be_stable": true, "transition_levels": [{"charges": "+2/+1", "above_valence_band_eV": 0.77, "below_conduction_band_eV": 5.71}, {"charges": "+1/0", "above_valence_band_eV": 1.93, "below_conduction_band_eV": 4.55}, {"charges": "0/-1", "above_valence_band_eV": 2.18, "below_conduction_band_eV": 4.29}, {"charges": "-1/-3", "above_valence_band_eV": 3.53, "below_conduction_band_eV": 2.95}]}, "structure": {"origin_choice": 2, "cell": {"a": 10.731, "c": 12.571}, "sites": [["Na", "16f", 0.2214, 0.0136, 0.4046], ["Li", "16f", 0.0003, 0.385, 0.3212], ["Li", "16f", 0.0201, 0.092, 0.056], ["Li", "16f", 0.03, 0.0895, 0.5632], ["Si", "16f", 0.0383, 0.0691, 0.8054], ["O", "16f", 0.0397, 0.3982, 0.9138], ["O", "16f", 0.0519, 0.4234, 0.7009], ["O", "16f", 0.0829, 0.4235, 0.1834], ["O", "16f", 0.0951, 0.4138, 0.453]], "relaxed_in": "r²SCAN", "starting_structure": "a measured one from the Crystallography Open Database"}, "ground_state": {"method": "r²SCAN", "program": "our DFT code", "energy_above_hull_meV_per_atom": 0, "magnetic_order": "none"}, "notes_on_the_results": {"notes": ["As the Fermi level rises through the gap, the defect's charge goes from +2 to +1, then 0, then −1, then −3. (+2/+1) lies 0.77 eV above the valence-band top and 5.71 eV below the conduction-band bottom. (+1/0) lies 1.93 eV above the valence-band top and 4.55 eV below the conduction-band bottom. (0/−1) lies 2.18 eV above the valence-band top and 4.29 eV below the conduction-band bottom. (−1/−3) lies 3.53 eV above the valence-band top and 2.95 eV below the conduction-band bottom. It takes more than one electron at once, but there the charge −2 lies 0.03 eV higher, so near that a negative U isn't shown.", "Counting from the valence-band top, the study from r²SCAN's energies, in the same gap, has (+2/+1) at 0.85 eV; (+1/0) at 1.58 eV; (0/−1) at 2.29 eV; (−1/−2) unsettled at 2.42 eV; (−2/−3) at 4.50 eV. That study's energy at a charge of −2 isn't plain r²SCAN's, whose self-interaction tends to spread a carrier. The trapped hole's energy is taken from its orbital, as calculated in the same structure without that carrier.", "At a charge of −3, it has 4 O at 1.86 to 2.00 Å, where Si had 4 O at 1.64 Å, and one Li atom has moved 0.8 Å towards the defect's site. At a charge of −1, it has 4 O at 1.78 to 1.89 Å, where Si had 4 O at 1.64 Å, and lies 0.5 Å off the site, and one O atom has moved 0.9 Å off its site, and two O have formed a bond of 1.53 Å. At a charge of 0, with one unpaired electron and 85% of the atoms' spin on two O, it has 4 O at 1.78 to 1.95 Å, where Si had 4 O at 1.64 Å, and lies 0.7 Å off the site, and one O atom has moved 1.2 Å off its site, and two O have formed a bond of 1.45 Å. At a charge of +1, it has 4 O at 1.75 to 2.02 Å, where Si had 4 O at 1.64 Å, and lies 1.2 Å off the site, and one O atom has moved 1.4 Å off its site, and two O have formed a bond of 1.48 Å. At a charge of +2, with one unpaired electron and 74% of the atoms' spin on one O, it has 4 O at 1.82 to 1.96 Å, where Si had 4 O at 1.64 Å (of which 1 O is now 2.26 Å away), and lies 1.4 Å off the site, and one O atom has moved 1.5 Å off its site, and two O have formed a bond of 1.43 Å.", "At a charge of +1, HSE06 leaves a force of 0.7 eV/Å, net of any in the perfect cell, on an atom, so that state might gain up to some tenths of an eV by relaxing. With self-interaction taken out, the study in r²SCAN traps a hole 4.50 eV from the valence-band top, at a charge of −2. Methods can differ by half an eV or more on such a carrier, even on one structure.", "In r²SCAN another spin lay about as low at a charge of +1. The hybrid wasn't run with that spin, so such a charge may be more stable than it seems here.", "In the study in r²SCAN, the last hole at a charge of +2 is bound hardly more deeply, if at all, than one that traps itself in the perfect crystal, which gains 0.95 eV with its self-interaction avoided. So it may belong or pass to the host, and that charge may not be stable. HSE06 often makes so wide a gap too narrow, by a few tenths of an eV or, in the widest, by over 2 eV, so levels may lie further from one edge or both than is given, and one just inside the true gap may be missed."]}, "run_times": {"this_property": ["Our DFT code, r²SCAN single point (72 atoms, 16 k-points): 7 s on 16 vCPUs (AMD EPYC).", "Our DFT code, HSE06 single point with band energies (72 atoms, 2×2×2 k-mesh, bands at 2 k-points): 4.9 min on 16 vCPUs (AMD EPYC).", "Our DFT code, r²SCAN single point with band energies (72 atoms, 3×3×3 k-mesh, bands at 4 k-points): 11 s on 16 vCPUs (AMD EPYC).", "Our DFT code, r²SCAN DFPT Γ-point phonons, permittivity and Born charges with their ground state (72 atoms, 16 k-points, further k-points of its own for the field's response): 4.5 min on 16 vCPUs (AMD EPYC).", "pydefect, finite-size charge corrections, 44 runs: 2 to 3 s each on 4 vCPUs, summing to 1.7 min.", "Its runs, timed or not, include those on the perfect crystal, and the semilocal search for the defect's structures."]}}